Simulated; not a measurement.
{"formula": "ZnInGaO4", "space_group": "Cmcm", "property": "core-level binding energy in X-ray photoemission", "of": {"line": "Ga 2p3/2"}, "method": {"name": "HSE06 without the valence electrons' spin–orbit coupling, with a core electron taken out of one atom in a supercell of 56 atoms, and the valence electrons relaxed (ΔSCF)", "program": "dft", "known_error": "In our tests without moments, this calculation in HSE06 put 15 measured lines of elements past Ti too low by 0.4 to 2.8 eV, so only differences between one element's crystals should be set against measurements."}, "notes": ["The hole leaves the supercell charged. The DFT code adds 0.57 eV for its periodic images, with the electrons' permittivity of 4.0 to 4.2 that it gives in r²SCAN.", "Counted from the valence band's top, an energy tells as much of that top as of the atom's charge, and a spectrum that is counted from the Fermi level would lie higher.", "The energies are the calculation's own, with no measured line to set their scale. In the supercell, the DFT code's search for a lower state of the electrons was off. Satellites, vibrations and surfaces are left out.", "The remaining notes are on the crystal's structure and ground state.", "The gap of an oxide of Zn, Cd, In or tetravalent Sn in r²SCAN is often half the real one."], "caution": "The crystal's structure or ground state is in some doubt; see the notes after the results.", "values": {"binding_energy_from_the_valence_band_top_eV": 1112.13, "counted_from": "the valence band's top"}, "structure": {"cell": {"a": 5.797, "b": 8.96, "c": 6.419}, "sites": [["Zn", "4c", 0, 0.3383, 0.25], ["In", "4a", 0, 0, 0], ["Ga", "4c", 0, 0.6536, 0.25], ["O", "8f", 0, 0.2367, 0.5119], ["O", "8g", 0.2389, 0.5086, 0.25]], "relaxed_in": "r²SCAN", "starting_structure": "a calculated one from the Alexandria database"}, "ground_state": {"method": "r²SCAN", "program": "dft", "energy_above_hull_meV_per_atom": 62, "magnetic_order": "none"}, "notes_on_the_results": {"notes": ["The same calculation in plain r²SCAN gives 1118.39 eV. Part of that difference is the core's own, and alike in all of the element's crystals.", "The remaining notes are on the crystal's structure and ground state.", "Another structure of this formula, one from the Materials Project in space group R3m, lies 40 meV per atom below the crystal."]}, "run_times": {"this_property": ["HSE06 single point (14 atoms, 64 k-points): 19 s on 16 vCPUs (AMD EPYC).", "r²SCAN DFPT permittivity and Born charges with their ground state (14 atoms, 128 k-points, further k-points of its own for the field's response): 38 s on 16 vCPUs (AMD EPYC).", "pydefect, image-charge correction: 2 s on 4 vCPUs (AMD EPYC).", "HSE06 ΔSCF core-level binding energy from a ground state and a spin-polarised core-hole run (56 atoms, 16 k-points): 14 min on 32 vCPUs (AMD EPYC).", "r²SCAN single point (14 atoms, 64 k-points): 7 s on 4 vCPUs (AMD EPYC).", "r²SCAN ΔSCF core-level binding energy from a ground state and a spin-polarised core-hole run (56 atoms, 16 k-points): 66 s on 16 vCPUs (AMD EPYC).", "Together these used 7.9 vCPU-hours."]}}